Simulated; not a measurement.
{"formula": "AcHSe", "space_group": "P6_3/mmc", "property": "relaxed structure and formation energy", "method": {"name": "r²SCAN", "program": "dft", "known_error": "On compounds other than oxides and halides in our tests, it missed measured formation enthalpies by 0.06 eV per atom and volumes by 1.6% on average."}, "notes": ["A learned potential took the relaxation's first steps, and DFT finished it. No distortion of lower symmetry was looked for, except any that an order of spins or orbitals brings, so the crystal may be unstable against one.", "The values with spin–orbit coupling rest on a further run, with no atom moved. All the others leave it out.", "The hull is built from a list of measured and predicted phases of these elements, in the same method. Most of those were relaxed by a learned potential and then loosely by DFT, which in a few left the potential's cell as it was.", "The formation energy leaves out zero-point energy, which matters with so much hydrogen.", "The formation energy is relative to fcc Ac, H₂ molecules and trigonal Se.", "Actinium has no stable isotope, so this crystal is radioactive.", "The gap in r²SCAN is typically 20 to 30% too narrow, by our tests."], "caution": "Some of these results are doubtful; see the notes after them.", "values": {"formation_energy_eV_per_atom": -1.763, "energy_above_hull_meV_per_atom": 0, "cohesive_energy_eV_per_atom": 4.56, "band_gap_eV": 2.93, "gap_is_direct": false, "least_direct_gap_eV": 2.95, "density_g_per_cm3": 7.68, "volume_Å3_per_atom": 22.14, "magnetic_order": "none", "formation_energy_with_spin_orbit_eV_per_atom": -1.758, "band_gap_with_spin_orbit_eV": 2.88, "least_direct_gap_with_spin_orbit_eV": 2.94, "dimensions_of_bonding": 3, "is_polar": false, "nearest_neighbours_Å": {"Ac–H": 2.48, "Ac–Se": 3.23}, "neighbours": {"Ac": "3 H at 2.48 Å and 6 Se at 3.23 Å", "H": "3 Ac at 2.48 Å", "Se": "6 Ac at 3.23 Å"}, "lowest_mixture_of_other_formulas": [{"formula": "Ac2H4Se", "space_group": "R-3m", "share_of_atoms": 0.583, "formation_energy_eV_per_atom": -1.157, "structure_is_from": "Alexandria"}, {"formula": "Ac2Se3", "space_group": "Pnma", "share_of_atoms": 0.417, "formation_energy_eV_per_atom": -2.378, "structure_is_by_analogy": true}], "energy_above_that_mixture_meV_per_atom": -97}, "structure": {"cell": {"a": 4.299, "c": 8.3}, "sites": [["Ac", "2c", "1/3", "2/3", 0.25], ["H", "2d", "1/3", "2/3", 0.75], ["Se", "2a", 0, 0, 0]], "relaxed_in": "r²SCAN", "before_relaxation": {"source": "a guess, made by putting other elements into another crystal's structure, and relaxing or resizing it with learned potentials", "space_group": "P6_3/mmc", "cell": {"a": 4.352, "c": 8.142}, "sites": [["Ac", "2c", "1/3", "2/3", 0.25], ["H", "2d", "1/3", "2/3", 0.75], ["Se", "2a", 0, 0, 0]]}}, "notes_on_the_results": {"notes": ["Through its 3 H and 6 Se, Ac shares faces with 6 Ac, edges with 6 Ac, and corners with 6 Ac.", "Learned potentials relaxed some other structures of this formula and put them higher, and DFT didn't calculate them, so one may still be lower. The nearest is in space group P-6m2, and is estimated to lie about 30 meV per atom higher.", "The relaxed crystal is itself among the listed phases, one built by analogy with a form of PrHSe.", "No moments survive from a start with parallel spins.", "The band gap is indirect, from a point near k = (0, 0, 0.4) to Γ. The least direct gap lies at Γ. Here k is in the reciprocal axes of the conventional cell."]}, "run_times": {"relaxation_and_ground_state": ["The learned potential PET-MAD, first guess at the structure, which DFT may not use (6 atoms): 15 s on 4 vCPUs (Intel Xeon).", "r²SCAN single point, 3 runs (6 atoms): from 3 s (75 k-points) to 10 s (81 k-points, spin-polarised) on 4 vCPUs (AMD EPYC), summing to 19 s.", "r²SCAN relaxation (6 atoms, 81 k-points, 6 steps): 18 s on 4 vCPUs (AMD EPYC).", "r²SCAN single point with band energies, 2 runs (6 atoms, 81 k-points): 4 s (bands at 9 k-points) and 7 s (bands at 60 k-points) on 4 vCPUs (AMD EPYC).", "r²SCAN+SOC single point with band energies (6 atoms, 75 k-points, bands at 9 k-points): 20 s on 4 vCPUs (AMD EPYC).", "Together these used 5.5 vCPU-minutes."]}}